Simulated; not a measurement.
{"property": "adsorption energy", "adsorbate": "HfCl4", "adsorbate_name": "hafnium tetrachloride", "adsorbate_formula": "Cl4Hf", "surface": "bare wurtzite ZnO(10-10)", "series": ["Adsorption of compounds of Hf on bare wurtzite ZnO(10-10), changing the ligands", "Adsorption of the compounds MCl4 on bare wurtzite ZnO(10-10), changing the central atom M", "Adsorption of HfCl4 on the bare nonpolar faces of hexagonal semiconductors, changing the compound", "Adsorption of HfCl4 on bare oxides, changing the oxide", "Adsorption of HfCl4 on wurtzite ZnO(10-10), changing how the surface is ended"], "definition": "The energy of the slab with one adsorbate, less those of the relaxed clean slab and the free adsorbate, so that a negative one means binding. It has no zero-point, thermal or spin–orbit term.", "method": "Plane-wave PAW DFT, with a dipole correction and Gaussian smearing of 0.01 eV, extrapolated to none. r²SCAN+rVV10 relaxed the slabs at a cutoff of 570 eV with the Γ point. rev-vdW-DF2, RPBE-D3, HSE06-D3 and ωB97M-V are self-consistent single points on those structures, at 510 eV (570 for ωB97M-V). D3 is the dftd3 library's, with zero damping for RPBE and Becke–Johnson damping for HSE06. The free adsorbate is in a box, at Γ. The DFT code's cutoffs are the middle of a smooth edge, and its single points have its search for lower electronic states. The slab's runs have no spin, and that with the adsorbate was tested for a magnetic state.", "slab": "The slab was cut from the bulk crystal, with 4 bilayers, of which the lowest 2 are held. Its back is bare and relaxed. Its cell has 64 Zn and 64 O, and one adsorbate on one side, which is 0.75 per nm².", "search": "The learned potential PET-MAD with D3 and another learned potential proposed poses from 208 starts and 48 further moves. DFT took a few steps in 9 trials, and went on to relax 2. The search was for the whole molecule, and didn't look for its reactions, whose products may lie much lower. Starts were put in contact, so a barrier may lie between the gas and a structure here.", "known_errors": "Against 25 measured energies of small molecules on bare MgO, TiO₂ and ZnO, r²SCAN+rVV10 passed our check. It missed them by 0.12 eV on average (20% of their mean), always binding too strongly, and changes between like cases by 0.08 eV (23%). The other methods' errors in the energies were 9% in rev-vdW-DF2, 17% in RPBE-D3, 24% in HSE06-D3 and 19% in ωB97M-V. None of those adsorbates had Cl or Hf, so this case counts as unchecked. In 76 adsorptions of molecules on silicon and, less often, its oxide and nitride, mostly weak ones, the mean differences from our values corrected to CCSD(T) were 8% (0.05 eV) for r²SCAN+rVV10, 10% for rev-vdW-DF2, 12% for ωB97M-V, 15% for RPBE-D3 and 17% for HSE06-D3. In 70 random cases, two searches that were at least as thorough as this one differed by over 0.05 eV in five (by up to 1.2 eV, or about 50%), and in a sixth only one of them found a minimum with the molecule whole. So a lower structure is missed in a few per cent or more. In 25 cases, 1.3 to 2 times the area moved the energy by 0.02 eV on average (1%), and 0.19 at most. In 27 cases on nine crystalline faces, a slab half as thick again moved it by 0.01 eV on average (1%) and 0.08 at most, but on rutile TiO₂(110) the thickness moved it by up to 0.3 eV (12%).", "adsorption_energy_eV": {"r²SCAN+rVV10": -4.05, "rev-vdW-DF2": -3.44, "RPBE-D3": -3.36, "HSE06-D3": -4.24, "ωB97M-V": -4.22}, "agreement": "The 5 functionals agree on the sign. They span 0.88 eV, or 22% of r²SCAN+rVV10's value.", "log10_of_the_desorption_rate_per_s": {"about": "Only an estimate, which takes the binding energy for the barrier. Its prefactor of 1e16 per second is assumed, and could be off by two or three powers of ten. Each 0.1 eV of error in the energy is about another, and r²SCAN+rVV10 mostly binds too strongly, so the true rate is probably higher, and may lie outside the range. A reaction may come first.", "150 °C": {"r²SCAN+rVV10": -32, "range_over_the_functionals": [-34, -24]}, "300 °C": {"r²SCAN+rVV10": -20, "range_over_the_functionals": [-21, -14]}}, "in_r²SCAN+rVV10": {"geometry": {"about": "A bond here is a distance within 0.4 Å of the sum of two covalent radii, or 0.3 Å with H.", "binding": "Its Hf is bonded to 2 O of the surface; 4 of its Cl are each bonded to 1 Zn of the surface.", "bonds_to_the_surface": {"adsorbate Hf (which had bonds to 4 Cl) to surface O (which had bonds to 3 Zn)": {"ang": [2.02, 2.02], "bond_index_ICOBI": [0.86, 0.86]}, "adsorbate Cl (which had bonds to 1 Hf) to surface Zn (which had bonds to 3 O)": {"ang": [2.34, 2.34, 2.37, 2.37], "bond_index_ICOBI": [0.23, 0.23, 0.21, 0.21]}}, "height_of_its_lowest_Hf_over_the_outermost_O_ang": 1.38, "its_most_changed_bonds_free_and_adsorbed_ang": {"Hf–Cl": [[2.3, 2.573], [2.3, 2.573], [2.3, 2.545], [2.3, 2.545]]}, "largest_move_in_the_slab_but_for_H_ang": {"Zn": 0.64}, "shortest_distance_to_its_periodic_images_ang": 6.76}, "parts_of_the_energy_eV": {"straining_the_slab": 2.74, "straining_the_adsorbate": 4.06, "joining_the_two_in_those_shapes": -10.85}, "rVV10's_term_within_the_whole_eV": -0.63, "bader_charges_e": {"net_on_the_adsorbate's_atoms": -0.04, "at_its_closest_bonds_before_and_after": {"adsorbate Hf (which had bonds to 4 Cl)": [2.39, 2.54], "surface O (which had bonds to 3 Zn)": [-1.25, -1.29], "adsorbate Cl (which had bonds to 1 Hf)": [-0.6, -0.63], "surface Zn (which had bonds to 3 O)": [1.25, 1.27]}}, "dipole_of_the_free_adsorbate_debye": 0.01, "shift_of_the_vacuum_level_on_adsorption_eV": 0.38, "vibrations": {"about": "Harmonic and unscaled. The slab is fixed but for atoms bonded to the adsorbate (unless 6.5 or more times as heavy as their partner), so some modes are partly the slab's. The zero-point change is with all of it fixed. The adsorbed list has only modes with over 12% of their kinetic energy on the adsorbate, so it may lack the Hf–O stretching against the surface, in which mostly the slab's lighter atom moves. Modes against the surface are rough, and those under 100 cm⁻¹ aren't listed.", "free_per_cm": [398, 396, 396, 383, 103, 103, 103, 103, 103], "adsorbed_per_cm": [298, 278, 274, 263, 261, 228, 224, 206, 192, 188, 186, 180, 165, 150, 148, 142, 127, 117, 112, 106, 103], "change_of_zero_point_energy_on_adsorption_eV": 0.04}, "other_relaxed_structures": [{"binding": "Its Hf is bonded to 2 O of the surface; 2 of its Cl are each bonded to 1 Zn of the surface; 1 of its Cl is bonded to 2 Zn of the surface.", "closest_bonds": ["adsorbate Hf (which had bonds to 4 Cl) to surface O (which had bonds to 3 Zn), 2.08 Å", "adsorbate Hf (which had bonds to 4 Cl) to surface O (which had bonds to 3 Zn), 2.08 Å"], "energy_from_the_same_zero_eV": -3.84}], "structure": {"about": "In Å, from the slab's nearest atom, with z along the outward normal.", "cell_ang": [[12.903, 0.0, 0.0], [0.0, 10.392, 0.0], [0.0, 0.0, 30.0]], "adsorbate": ["Hf 1.34 0.20 1.49", "Cl 2.96 2.03 2.20", "Cl -0.27 2.03 2.20", "Cl -0.26 -1.60 2.40", "Cl 2.94 -1.60 2.40"], "nearest_atoms_of_the_slab": ["O 0.00 0.00 0.00", "O 2.69 0.00 0.00", "Zn 2.96 -2.05 0.11", "Zn -0.28 -2.05 0.11", "Zn 2.95 3.30 0.20", "Zn -0.27 3.30 0.20", "Zn 1.34 0.81 -1.26", "O 1.34 2.65 -0.78", "O 4.51 2.54 -0.77", "O -1.83 2.54 -0.77", "Zn 4.52 0.59 -0.64", "Zn -1.84 0.59 -0.64", "O 1.34 -2.64 -0.76", "O 4.54 -2.63 -0.77", "O -1.86 -2.63 -0.77", "O -0.27 5.17 0.14", "O 2.96 5.17 0.14"]}}, "orbital_levels_from_the_vacuum_eV": {"about": "A thin slab's edges differ from a thick crystal's, and may be those of either face. An empty level within 1.2 eV of the vacuum is left out.", "r²SCAN+rVV10": {"clean_slab_over_the_whole_zone": {"highest_filled": -5.9, "lowest_empty": -4.64}, "free_adsorbate": {"highest_filled": -8.66, "lowest_empty": -2.77}, "with_the_adsorbate_on_the_mesh": {"highest_filled": -6.29, "lowest_empty": -4.97, "shares_of_those_on_the_adsorbate": [0.0, 0.02]}}, "HSE06": {"clean_slab_over_the_whole_zone": {"highest_filled": -6.7, "lowest_empty": -4.16}, "free_adsorbate": {"highest_filled": -9.29, "lowest_empty": -2.47}, "with_the_adsorbate_on_the_mesh": {"highest_filled": -7.13, "lowest_empty": -4.53, "shares_of_those_on_the_adsorbate": [0.0, 0.01]}}}, "runs_below": "They are those on the slab with its adsorbate, and any that ran out of memory. The references' had like inputs, and are left out with their warnings. The first steps were stopped after six on purpose, which the DFT code can call a failure.", "run_times": ["relaxations with a learned potential, and not DFT (133 atoms): 11 s on one shared H100.", "search for poses with the learned potential PET-MAD-S 1.6.0 and D3 (133 atoms): 1,147 s on 16 vCPUs (AMD EPYC).", "r²SCAN+rVV10 first steps from several poses in the DFT code, 3 runs (133 atoms): 123 to 514 s each on 8 vCPUs (AMD EPYC).", "r²SCAN+rVV10 forces at displaced structures, for vibrations, in the DFT code (133 atoms): 3,040 s on 8 vCPUs (AMD EPYC).", "r²SCAN+rVV10 single point, 2 runs (133 atoms): 267 to 400 s each on 8 vCPUs (AMD EPYC).", "rev-vdW-DF2 and RPBE single points (133 atoms): 75 s on 8 vCPUs (AMD EPYC).", "HSE06 single point (133 atoms): 17 s on one H200.", "ωB97M-V single point (133 atoms): 27 s on one H200."]}